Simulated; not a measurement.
{"formula": "SrAg2SnSe2S2", "space_group": "C2", "property": "electric field gradients and quadrupole couplings", "method": {"name": "r²SCAN+rVV10", "program": "dft", "known_error": "In our tests on 74 crystals, 83 quadrupole couplings of various elements lay typically 10% from the measured ones, and within 25% four times in five, though small ones can be far off."}, "notes": ["The gradients are for atoms at rest. Vzz is the tensor's principal value of largest size. A coupling is the size of eQVzz/h, for the isotope's tabulated quadrupole moment Q (Stone, IAEA, INDC(NDS)-0833, 2021).", "Spin–orbit coupling is left out, which can move the gradients at and beside Sn. In our tests it moved some heavy elements' by next to nothing, and Bi's in Bi₂Se₃ by over half.", "The remaining notes are on the crystal's structure and ground state.", "r²SCAN+rVV10 puts Cu's and Ag's filled d levels too high, so such a compound's gap is typically 0.6 to 1.1 eV too narrow, and can close."], "caution": "Some of these results are doubtful; see the notes after them.", "structure": {"cell": {"a": 10.554, "b": 7.187, "c": 7.034, "beta": 131.59}, "sites": [["Ag", "4c", 0.1876, 0, 0.1737], ["Sr", "2a", 0, 0.4975, 0], ["Sn", "2b", 0, 0.0155, 0.5], ["Se", "4c", 0.1779, 0.803, 0.4721], ["S", "4c", 0.1775, 0.2027, 0.8786]], "relaxed_in": "r²SCAN+rVV10", "starting_structure": "a calculated one from the Open Quantum Materials Database"}, "values": {"sites": {"Ag": {"Vzz_1e21_V_per_m2": -12.6, "asymmetry": 0.81}, "Sr": {"Vzz_1e21_V_per_m2": -1.95, "asymmetry": 0.22, "isotope": "87Sr", "quadrupole_coupling_size_MHz": 14.4, "highest_NQR_line_MHz": 2.39}, "Sn": {"Vzz_1e21_V_per_m2": 1.81, "asymmetry": 0.1}, "Se": {"Vzz_1e21_V_per_m2": 25.8, "asymmetry": 0.67}, "S": {"Vzz_1e21_V_per_m2": 11.2, "asymmetry": 0.64, "Vzz_axis": "towards a neighbouring Sn", "isotope": "33S", "quadrupole_coupling_size_MHz": 18.9, "highest_NQR_line_MHz": 10.1}}}, "ground_state": {"method": "r²SCAN+rVV10", "program": "dft", "energy_above_hull_meV_per_atom": 25, "magnetic_order": "none"}, "notes_on_the_results": {"notes": ["By Löwdin's projections, S's p orbital along the axis of Vzz holds 1.37 electrons, and the two across it 1.71 each on average. These counts move charge from anions to cations, so they compare only between sites with like neighbours, and to about 0.03 electron. In our tests such counts followed large changes of a gradient, but not always those of about 10%.", "Where the asymmetry is near 1, Vzz's sign and axis say little."]}, "run_times": {"this_property": ["r²SCAN+rVV10 single point with electric field gradients (8 atoms, 192 k-points): 33 s on 4 vCPUs (AMD EPYC).", "r²SCAN+rVV10 single point (8 atoms, 192 k-points): 43 s on 4 vCPUs (AMD EPYC).", "Together these used 5.1 vCPU-minutes."]}}